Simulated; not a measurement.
{"formula": "KSrHgSb", "space_group": "F-43m", "property": "spin–orbit splittings at the band edges", "method": {"name": "r²SCAN with spin–orbit coupling", "program": "dft", "known_error": "In our tests on 11 semiconductors with no atom heavier than tellurium, r²SCAN's split-off energies were typically 5% under the measured ones (in Carrier and Wei, arXiv:cond-mat/0403409), while its gaps are usually too narrow, and its spin splittings have had only one test against measurement (Sakano et al., arXiv:1205.3005)."}, "notes": ["The bands, and so the gap, were made self-consistent with spin–orbit coupling, with no atom moved.", "Coordinates of k are in the reciprocal axes of the conventional cell.", "The remaining notes are on the crystal's structure and ground state.", "The gap in r²SCAN+rVV10 is typically 20 to 30% too narrow, by our tests.", "With spin–orbit coupling a gap in r²SCAN+rVV10 is usually too narrow, so it needn't be nearer the real one than the gap without."], "structure": {"cell": {"a": 8.031}, "sites": [["K", "4a", 0, 0, 0], ["Sr", "4b", 0.5, 0.5, 0.5], ["Hg", "4c", 0.25, 0.25, 0.25], ["Sb", "4d", 0.75, 0.75, 0.75]], "relaxed_in": "r²SCAN+rVV10", "starting_structure": "a calculated one from the Alexandria database"}, "values": {"r²SCAN_gap_without_the_coupling_eV": 1.24, "r²SCAN_gap_with_the_coupling_eV": 0.88, "valence_top_at": "near k = (0.42, 0.42, 0.42)", "conduction_bottom_at": "L", "valence_spin_splitting_meV": 0, "conduction_spin_splitting_meV": 0, "conduction_spin_splitting_coefficient_α_eV_Å": 0.28}, "ground_state": {"method": "r²SCAN+rVV10", "program": "dft", "energy_above_hull_meV_per_atom": 11, "magnetic_order": "none"}, "notes_on_the_results": {"notes": ["Without the coupling, neither edge is a threefold level that lies clear of the other bands, so no split-off energy is given.", "Spins at the valence edge: the band's two branches lie within 1 meV of each other. The edge lies 0.113 Å⁻¹ from L, where time reversal makes them meet, and 4.6 meV higher than the band there. That is more than the splitting, so the edge has been moved by something else, and no linear coefficient describes it. Close to L the band's branches part by 2αk, with α of 0.16 eV Å across [1 1 1] and next to nothing along it, which doesn't count as the edge's.", "Spins at the conduction edge: the band's two branches lie within 1 meV of each other. Near L they part by 2αk, with a linear coefficient α of 0.28 eV Å across [1 1 1] and next to nothing along it. The spins circle round the point at right angles to k, in Rashba's pattern. Their component along any one axis makes up at most 50% of their squared length, with each direction of k weighted by its splitting squared. The points that are equivalent to it, or nearly, have other axes, and over them all the share is 33%. Rashba's pattern makes up 100% of the spins' squared length, with the same weights."]}, "run_times": {"this_property": ["r²SCAN single point, 2 runs (4 atoms): 5 s (4×4×4 k-mesh) and 6 s (7×7×7 k-mesh) on 4 vCPUs (Intel Xeon).", "r²SCAN single point with band energies, 5 runs (4 atoms, 4×4×4 k-mesh): from 5 s (bands at 22 k-points) to 10 s (bands at 34 k-points) on 4 vCPUs (Intel Xeon), summing to 41 s.", "r²SCAN+SOC single point with band energies (4 atoms, 4×4×4 k-mesh, with a search for the band edges over many further k-points): 10 s on 16 vCPUs (Intel Xeon).", "Together these used 6.1 vCPU-minutes."]}}